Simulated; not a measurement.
{"formula": "Ti4GaC2Se", "space_group": "P-6m2", "property": "relaxed structure and formation energy", "method": {"name": "r²SCAN", "program": "dft", "known_error": "On alloys and other crystals with few anions or none in our tests, it missed measured formation enthalpies by 0.05 eV per atom and volumes by 1.5% on average. Its competing phases and elements may have used any of our builds. Put on one zero, their energies agreed within 0.13 meV per atom in nine of ten, but about one magnetic run in fifty ended in another state."}, "notes": ["A learned potential took the relaxation's first steps, and DFT finished it. No distortion of lower symmetry was looked for, except any that an order of spins or orbitals brings, so the crystal may be unstable against one.", "The hull is built from a list of measured and predicted phases of these elements, in the same method. Most of those were relaxed by a learned potential and then loosely by DFT, which in a few left the potential's cell as it was.", "In our tests the cohesive energies of 22 transition metals missed by 0.4 eV per atom on average, and a compound carries its elements' errors in proportion.", "The states at the Fermi level are averaged over about 0.1 eV.", "A label such as Ti1 counts that element's sites, in the structure's order.", "Our list of phases has no other structure of this formula, so none was compared."], "structure": {"cell": {"a": 3.167, "c": 12.475}, "sites": [["Ti", "2g", 0, 0, 0.3524], ["Ti", "2h", "1/3", "2/3", 0.1732], ["Ga", "1a", 0, 0, 0], ["C", "2i", "2/3", "1/3", 0.2615], ["Se", "1d", "1/3", "2/3", 0.5]], "relaxed_in": "r²SCAN", "before_relaxation": {"source": "a calculated one from the Open Quantum Materials Database", "space_group": "P-6m2", "cell": {"a": 3.174, "c": 12.52}, "sites": [["Ti", "2g", 0, 0, 0.3521], ["Ti", "2h", "1/3", "2/3", 0.1733], ["Ga", "1a", 0, 0, 0], ["C", "2i", "2/3", "1/3", 0.2611], ["Se", "1d", "1/3", "2/3", 0.5]]}}, "values": {"formation_energy_eV_per_atom": -1.013, "energy_above_hull_meV_per_atom": 23, "cohesive_energy_eV_per_atom": 5.93, "band_gap_eV": 0.0, "states_at_fermi_level_per_eV_per_atom": 0.26, "unenhanced_sommerfeld_coefficient_mJ_per_K2_per_mol_of_atoms": 0.6, "density_g_per_cm3": 5.58, "volume_Å3_per_atom": 13.54, "magnetic_order": "none", "dimensions_of_bonding": 3, "is_polar": false, "nearest_neighbours_Å": {"Ti–C": 2.13, "Ti–Se": 2.59, "Ti–Ga": 2.83}, "neighbours": {"Ti1": "3 C at 2.15 Å, 3 Se at 2.59 Å and 9 Ti (3 at 2.89 and 6 at 3.17 Å) [TiC₃Se₃ octahedron, angles 75 to 95°]", "Ti2": "3 C at 2.13 Å, 3 Ga at 2.83 Å and 9 Ti (3 at 2.89 and 6 at 3.17 Å)", "Ga": "6 Ti at 2.83 Å and 6 Ga at 3.17 Å [anticuboctahedron]", "C": "6 Ti (3 at 2.13 and 3 at 2.15 Å)", "Se": "6 Ti at 2.59 Å"}, "lowest_mixture_of_other_formulas": [{"formula": "Ti2GaC", "space_group": "P6_3/mmc", "share_of_atoms": 0.5, "formation_energy_eV_per_atom": -0.852, "structure_is_from": "the Materials Project"}, {"formula": "Ti2CSe", "space_group": "P6_3/mmc", "share_of_atoms": 0.5, "formation_energy_eV_per_atom": -1.22, "structure_is_by_analogy": true}], "energy_above_that_mixture_meV_per_atom": 23}, "notes_on_the_results": {"notes": ["Through its 3 C and 3 Se, Ti1 shares a face with 1 Ti, edges with 9 Ti, and corners with 9 Ti (Ti–C/Se–Ti 139 to 179°). Through its 3 C, Ti2 shares edges with 3 Ti, and corners with 9 Ti (Ti–C–Ti 96 to 179°). That count leaves out Ga.", "The formation energy is relative to ω-Ti (lower in r²SCAN than its usual form), α-Ga, graphite and trigonal Se.", "No lower state came from starting with parallel spins."]}, "run_times": {"relaxation_and_ground_state": ["The learned potential PET-MAD, first guess at the structure, which DFT may not use (8 atoms): 10 s on 4 vCPUs (AMD EPYC).", "r²SCAN single point, 5 runs (8 atoms): from 7 s (363 k-points, light settings) to 18 s (1,024 k-points) on 4 vCPUs (AMD EPYC), summing to 61 s.", "r²SCAN relaxation (8 atoms, 432 k-points, 5 steps): 16 s on 4 vCPUs (AMD EPYC).", "r²SCAN single point with band energies (8 atoms, 576 k-points, bands at 204 k-points): 21 s on 4 vCPUs (AMD EPYC).", "Together these used 7.2 vCPU-minutes."]}}